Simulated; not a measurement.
{"formula": "Mo2O5", "space_group": "I-4", "property": "band gap", "method": {"name": "HSE06, without phonons or spin–orbit coupling", "program": "dft", "known_error": "In our tests HSE06 and r²SCAN disagreed on which magnets are half-metals, as on Co₂MnSi and Co₂FeSi, and we have no test of one spin's gap against measurement."}, "notes": ["Those differ slightly, which adds to the error of any difference between the runs, and can by itself fail a check.", "HSE06 exaggerates a metal's splitting of the spins, and can make a half-metal of one that really has no such gap, or no moments.", "The calculation keeps the crystal's symmetry, so it could miss a gap that needs orbitals or charges to order, or atoms to pair.", "Spin–orbit coupling, which is left out, can open a gap in a partly filled 4d or 5d shell.", "An atomic sphere holds only a third to three quarters of a 4d or 5d ion's spin.", "The remaining notes are on the crystal's structure and ground state.", "r²SCAN+U can choose the wrong magnetic order, or give one to a crystal that really has none."], "caution": "The crystal's structure or ground state is in some doubt; see the notes after the results.", "structure": {"cell": {"a": 15.619, "c": 3.875}, "sites": [["Mo", "2a", 0, 0, 0], ["Mo", "2c", 0, 0.5, 0.25], ["Mo", "8g", 0.0854, 0.2273, -0.0014], ["Mo", "8g", 0.1374, 0.6818, 0.9986], ["O", "2b", 0, 0, 0.5], ["O", "8g", 0.0207, 0.7215, -0.0011], ["O", "8g", 0.0563, 0.1193, 0.0004], ["O", "8g", 0.0593, 0.4259, 0.4979], ["O", "8g", 0.108, 0.2538, 0.4994], ["O", "8g", 0.1545, 0.654, 0.5006], ["O", "8g", 0.1812, 0.7836, 1.002]], "relaxed_in": "r²SCAN+U (U = 2.7 eV on Mo)", "starting_structure": "a calculated one from the Open Quantum Materials Database"}, "values": {"band_gap_eV": 0.0, "gap_of_one_spin_eV": 0.89, "sizes_of_the_largest_moments_within_atomic_spheres_μB": {"Mo": 1.0, "O": 0.11}}, "ground_state": {"method": "r²SCAN+U", "program": "dft", "energy_above_hull_meV_per_atom": 56, "band_gap_eV": 0.0, "magnetic_order": "ferrimagnetic", "kind_of_order_is_decided_in_this_method": false}, "notes_on_the_results": {"notes": ["It is a half-metal in HSE06: the minority spin has a gap of 0.89 eV, with the Fermi level about 0.5 eV above the gap's lower edge.", "In r²SCAN+U it is a half-metal too.", "The remaining notes are on the crystal's structure and ground state.", "Another structure of this formula, one from the Materials Project in space group Pmmn, lies 6 meV per atom below the crystal.", "The magnetic order is undecided, since the runs disagree on how the lowest states rank.", "A U works against bonds between atoms of Mo or W, and favours moments in their place. In this crystal, atoms of Mo or W have moments, and their polyhedra share edges or faces. Not all such neighbours really bond. But if these do, their moments, their couplings and the gap may be false, and a form with shorter bonds may be more stable. An oxide may also seem much more stable than it is: of 36 with such moments, the U lowered the energy above the hull in 28, and by over 100 meV per atom in 11.", "The crystal comes out as a metal with its U, which suits insulators: a U favours moments, and an order of charges or orbitals that would open a gap can be missed."]}, "run_times": {"this_property": ["HSE06 single point with band energies, 2 runs (35 atoms, 40 k-points, bands at 6 k-points, spin-polarised): 8.4 to 24 min each on 32 vCPUs (AMD EPYC).", "PBEsol+U single point, 5 runs (35 atoms, 5 k-points, spin-polarised): 41 to 80 s each on 4 vCPUs, summing to 4.8 min.", "PBEsol+U search for the lowest filling of the orbitals (35 atoms, 5 k-points, spin-polarised, light settings): 4.4 min on 4 vCPUs (AMD EPYC 9R45).", "PBEsol+U single point (35 atoms, 5 k-points, spin-polarised): 60 s on 4 vCPUs (Intel Xeon 6975P-C).", "Together these used 18 vCPU-hours."]}}